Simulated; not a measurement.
{"formula": "Sr6CrN5", "space_group": "P6_3/mcm", "property": "relaxed structure and formation energy", "method": {"name": "r²SCAN", "program": "dft", "known_error": "On compounds other than oxides and halides in our tests, it missed measured formation enthalpies by 0.06 eV per atom and volumes by 1.6% on average. Its competing phases and elements may have used any of our builds. Put on one zero, their energies agreed within 0.13 meV per atom in nine of ten, but about one magnetic run in fifty ended in another state."}, "notes": ["The hull is built from a list of measured and predicted phases of these elements, in the same method. Most of those were relaxed by a learned potential and then loosely by DFT, which in a few left the potential's cell as it was.", "In our tests the cohesive energies of 22 transition metals missed by 0.4 eV per atom on average, and a compound carries its elements' errors in proportion.", "A label such as N1 counts that element's sites, in the structure's order.", "The formation energy is relative to fcc Sr (ferromagnetic in r²SCAN, unlike the real metal; the moments lower that metal by about 8 meV per Sr atom), antiferromagnetic bcc Cr and N₂ molecules.", "Our list of phases has no other structure of this formula, so none was compared.", "Its gap is called direct or indirect in the zone of the magnetic cell, which is twice as large as the crystal's primitive cell and folds its bands.", "r²SCAN can choose the wrong magnetic order, or give one to a crystal that really has none."], "caution": "Some of these results are doubtful; see the notes after them.", "structure": {"cell": {"a": 6.619, "c": 13.132}, "sites": [["Sr", "12k", 0.3957, 0, 0.1198], ["Cr", "2a", 0, 0, 0.25], ["N", "4d", "1/3", "2/3", 0], ["N", "6g", 0.7293, 0, 0.25]], "relaxed_in": "r²SCAN", "before_relaxation": {"source": "a guess, made by putting other elements into a known structure and scaling its cell", "space_group": "P6_3/mcm", "cell": {"a": 6.603, "c": 13.081}, "sites": [["Sr", "12k", 0.3947, 0, 0.1189], ["Cr", "2a", 0, 0, 0.25], ["N", "4d", "1/3", "2/3", 0], ["N", "6g", 0.714, 0, 0.25]]}}, "values": {"formation_energy_eV_per_atom": -0.812, "energy_above_hull_meV_per_atom": 92, "cohesive_energy_eV_per_atom": 4.0, "band_gap_eV": 0.47, "gap_is_direct": true, "least_direct_gap_eV": 0.47, "density_g_per_cm3": 4.32, "volume_Å3_per_atom": 20.76, "magnetic_order": "antiferromagnetic", "kind_of_order_is_decided_in_this_method": true, "net_moment_μB_per_formula_unit": 0.0, "dimensions_of_bonding": 3, "is_polar": false, "nearest_neighbours_Å": {"Cr–N": 1.79, "Sr–N": 2.57}, "neighbours": {"Sr": "5 N (2 at 2.57, 1 at 2.79 and 2 at 2.88 Å) [distorted SrN₅ square pyramid]", "Cr": "3 N at 1.79 Å [CrN₃ trigonal plane]", "N1": "6 Sr at 2.57 Å", "N2": "1 Cr at 1.79 Å and 6 Sr (2 at 2.79 and 4 at 2.88 Å)"}, "shortest_distances_of_other_pairs_Å": {"Sr–Cr": 3.13, "Sr–Sr": 3.42}, "lowest_mixture_of_other_formulas": [{"formula": "Sr2N", "space_group": "R-3m", "share_of_atoms": 0.375, "formation_energy_eV_per_atom": -0.683, "structure_is_from": "the Materials Project"}, {"formula": "Sr3CrN4", "space_group": "Pbca", "share_of_atoms": 0.333, "formation_energy_eV_per_atom": -1.084, "structure_is_from": "the Materials Project"}, {"formula": "Sr3CrN3", "space_group": "P6_3/m", "share_of_atoms": 0.292, "formation_energy_eV_per_atom": -0.982, "structure_is_from": "the Materials Project"}], "energy_above_that_mixture_meV_per_atom": 92}, "notes_on_the_results": {"notes": ["DFT reaches this structure both by itself and after a learned potential has taken the relaxation's first steps. No distortion of lower symmetry was looked for, except any that an order of spins or orbitals brings, so the crystal may be unstable against one.", "Through its 5 N, Sr shares a face with 1 Sr, edges with 5 Sr and 1 Cr, and corners with 12 Sr (Sr–N–Sr 104 to 164°) and 1 Cr. Through its 3 N, Cr shares edges with 6 Sr, and corners with 6 Sr.", "In its magnetic order, a distortion strains the crystal by up to 0.6% and shifts atoms by up to 0.09 Å, which is averaged out in the structure that is given. Before that averaging, Cr has 3 N (2 at 1.76 and 1 at 1.85 Å).", "Without a U, the gap in r²SCAN of a compound with moments on an open d shell can be several times too narrow."]}, "run_times": {"relaxation_and_ground_state": ["The learned potential PET-OMat, first guess at the structure, which DFT may not use (24 atoms): 7 s on 4 vCPUs (Intel Xeon).", "r²SCAN single point, 3 runs (24 atoms, 32 k-points, spin-polarised): 60 s to 5.1 min each on 4 vCPUs, summing to 7.2 min.", "r²SCAN single point, 15 runs (spin-polarised): from 12 s (24 atoms, 108 k-points, light settings) to 4.5 min (48 atoms, 72 k-points, light settings) on 16 vCPUs, summing to 15 min.", "r²SCAN relaxation, 9 runs: from 14 s (24 atoms, 108 k-points, 5 steps) to 1.9 min (48 atoms, 32 k-points, spin-polarised, 9 steps) on 16 vCPUs, summing to 7.0 min.", "r²SCAN relaxation, 4 runs (24 atoms, spin-polarised): from 46 s (32 k-points, 6 steps) to 99 s (108 k-points, 5 steps) on 16 vCPUs (AMD EPYC), summing to 5.2 min.", "r²SCAN single point, 2 runs (24 atoms, 108 k-points, light settings): 14 to 16 s each on 4 vCPUs (Intel Xeon).", "r²SCAN single point, 28 runs (spin-polarised): from 13 s (24 atoms, 75 k-points, light settings) to 1.7 min (48 atoms, 54 k-points) on 16 vCPUs, summing to 19 min.", "r²SCAN single point with band energies, 2 runs (48 atoms, 54 k-points, spin-polarised): 51 s (bands at 22 k-points) and 3.6 min (bands at 59 k-points) on 16 vCPUs.", "Together these used 14 vCPU-hours."]}}